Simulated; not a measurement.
{"formula": "BaZn2Ga6", "space_group": "P4/mmm", "property": "optical response and colour of a metal", "method": {"name": "r²SCAN", "program": "dft", "known_error": "In our tests on 21 metals, its reflectance near 633 nm missed the measured one by 4 percentage points in the median, but by 19 to 28 in copper, TiN and AuAl₂, and in an earlier test by 38 in VN."}, "notes": ["The spectrum is that of independent particles, without local fields or spin–orbit coupling. The free electrons' damping isn't calculated, but taken as 0.1 eV. The transitions between bands are smeared by 0.1 eV, and their lifetimes, which would smooth peaks and dips, are left out.", "A reflectance is a flat surface's at normal incidence, and the colour is that of its mirror reflection in daylight. They and ε are means over polarisations. The film is free-standing and has that mean ε, and the sunlight is AM1.5G. The sphere is far smaller than the wavelength, and a value for a range is a mean over photon energy. The dip is the lowest clear local minimum from 390 to 750 nm, and its place is only rough.", "The lowest plasmon is taken as the first energy at which ε₁ rises through zero with an ε₂ under 2, or under 5 if that zero is sharp. The strongest peak of energy loss can lie far higher. Over 8 eV ε₁ often grazes zero, so the plasmon can be many eV wide, and another zero could have counted. Its energy hasn't been tested against measurement."], "values": {"unscreened_plasma_energy_of_free_electrons_eV": 7.14, "least_unscreened_plasma_energy_over_polarisations_eV": 3.3, "polarisation_of_plasmon_and_onset": "across c", "lowest_plasmon_eV": 12.24, "interband_onset_eV": null, "reflectance_percent": {"450 nm": 77, "550 nm": 75, "633 nm": 73, "650 nm": 73}, "permittivity_at_633_nm": {"ε1": -9.4, "ε2": 29}, "dip_in_reflectance": {"wavelength_nm": 630, "reflectance_percent": 73}, "interband_ε2": {"0.5 eV": 106, "0.75 eV": 59, "1 eV": 39, "1.25 eV": 30, "1.5 eV": 24, "2 eV": 29, "3 eV": 15, "5 eV": 3.6}, "plasmonic_quality_−ε1/ε2_at_633_nm": 0.33, "colour_CIELAB": {"L*": 89, "a*": 0, "b*": -2, "C*": 2}, "sunlight_absorbed_by_an_opaque_piece_percent": 24, "daylight_through_a_10_nm_film_percent": 13, "width_of_hyperbolic_range_eV": 0.26, "absorption_of_a_small_sphere_in_water_um2_per_um3": {"400 to 700 nm": 7.0, "700 to 1350 nm": 1.9}, "mean_interband_ε2_from_800_to_2500_nm": 47}, "structure": {"cell": {"a": 4.82, "c": 7.819}, "sites": [["Ba", "1a", 0, 0, 0], ["Zn", "2h", 0.5, 0.5, 0.1589], ["Ga", "1b", 0, 0, 0.5], ["Ga", "1d", 0.5, 0.5, 0.5], ["Ga", "4i", 0, 0.5, 0.3216]], "relaxed_in": "r²SCAN", "starting_structure": "a calculated one from the Alexandria database"}, "ground_state": {"method": "r²SCAN", "program": "dft", "energy_above_hull_meV_per_atom": 108, "magnetic_order": "none"}, "notes_on_the_results": {"notes": ["The free electrons' plasma energy is 7.14 eV (8.4 across c and 3.3 along c). The plasmon is given for light polarised across c, where the crystal conducts best. With the transitions between bands, the lowest plasmon lies at 12.24 eV, where that polarisation's ε₁ rises through zero and ε₂, with the free electrons' part, is 0.28.", "Up to 8 eV, the mean ε₂ of the transitions between bands has a local peak of 30 at 2.1 eV. For light polarised across c, the ε₂ of the transitions between bands is already over 1 at 0.3 eV, the lowest energy that is looked at, so no onset is given. A clear window, in which it stays under 1 just above the plasmon, is looked for only where the plasmon lies under 5 eV.", "At 633 nm, by axis, ε is −25 + 22i across c and 22 + 43i along c. Depending on the polarisation, it reflects 79% across c and 61% along c, a contrast of 18 points.", "The absorption of a small sphere of it in water has no strong, clear peak between 0.5 and 5 eV, but rises to 78 μm² per μm³ by 5 eV. The sphere's plasmon needs ε₁ near −3.5 and a small ε₂.", "From 1.36 eV to 1.62 eV the crystal is hyperbolic: ε₁ is negative for one polarisation and positive for another, and in both larger in size than ε₂. The loss matters least at 1.48 eV, where ε is −47 + 28i across c and 26 + 23i along c. Its lower end is set by the positive ε₁, and just beyond it ε is 20 + 21i along c. Its upper end is set by the positive ε₁, and just beyond it ε is 29 + 29i along c."]}, "run_times": {"this_property": ["r²SCAN single point with independent-particle optics (9 atoms, 384 k-points, 192-point k-mesh for the optics, 116 bands, k·p interpolation between the k-points): 77 s on 4 vCPUs (AMD EPYC)."]}}